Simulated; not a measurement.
{"subject": "A step of wet etching: the Si–Ge bond of Si(GeH₃)₃–GeH₃, attacked in water by H₂O₂ with NH₃, as an oxidant, with 3 further water molecules", "context": "The cluster is a free molecule that stands for one site of SiGe, with no lattice to hold it. The etchant is met in the SC-1 clean. Clusters and etchants are crossed systematically, so this needn't be a workable etch, and one step's rate isn't a film's etch rate.", "cluster_smiles": "[GeH3][Si:1]([GeH3])([GeH3])[GeH3:2]", "etchant_smiles": "[OH:3][OH:4].N", "numbered_atoms": "1 is the centre, 2 leaves it, and 3 or an atom like it attacks, and parts from 4. Protons on N, O, S and halogens are free to move, so the names are of the starting forms.", "total_charge": 0, "method": {"search": "A learned potential (OrbMol-v2), with a correction for the solvent that we fitted to DFT, searched at random for the complexes, intermediates and saddles, with protons passing directly or by way of the other molecules. It kept only paths on which the named etchant breaks the named bond, though a water may bind the centre too, and which leave the cluster's other bonds whole. So an attack by another of the molecules, on another bond or on a capping group may be faster. Most of that search ran on a quicker network that we taught to copy the potential, which then refined the lowest. All structures are closed shells, so no path by way of radicals, or of the solid's own electrons and holes, was searched.", "structures_and_vibrations": "B3LYP-D4 in PySCF, in a C-PCM continuum of water with SMD's radii (but at least 2 Å for metals), then converged the lowest candidates, followed each saddle downhill to both its ends by relaxations in short steps, and gave the vibrations, by differences of its forces. Its basis is def2-SVP on H to F, and def2-TZVP on heavier atoms without the main groups' f functions, with diffuse functions on N, chalcogens and halogens. Every structure, vibration and energy here is from DFT or beyond. ", "energies": "Final energies are single points by PySCF, in the def2-TZVPD basis with density fitting, in SMD's continuum of water at 25 °C, with SMD18's radii for Br and I and at least 2 Å for each metal. Elements past Kr have def2's scalar-relativistic core potentials, and there is no other relativity, no spin–orbit coupling and no counterpoise correction. The second continuum is C-PCM, with 1.2 times the van der Waals radii (1.32 Å for H, and at least 2.4 Å for metals) and no surface tensions. The values in a vacuum are on the same structures. There most ions with two or more negative charges don't bind their last electrons, which only the basis holds in. CCSD(T) is a composite estimate of its basis limit in a vacuum, with ωB97M-V's solvation energy added: Hartree–Fock in quadruple zeta, MP2's correlation extrapolated from triple and quadruple zeta (both by PySCF), and Psi4's DLPNO-CCSD(T) less its local MP2 in triple zeta, with its normal cut-offs, but for a tight one on pairs and looser ones on triples. The bases are jun-cc-pV(n+d)Z for H, B to F and Al to Cl, cc-pwCVnZ for the d block, and aug-cc-pwCVnZ less its highest diffuse shell for the heavier p block, with core potentials from Cu on. The d block's outer cores and the heavier p block's d shells are correlated, and other cores are frozen. On 14 small reactions of ours, the local approximation was 0.014 eV (0.6% of their mean size) from canonical CCSD(T) on average, and at most 0.04 eV (3%), and bound every complex a little too weakly. ωB97M-V was repeated in def2-QZVPPD, as a check of the basis. Psi4 repeated ωB97M-V as a second code, with PCMSolver's IEF-PCM on the same spheres, in the median of five tilings. It began from PySCF's orbitals in a small basis, and took from PySCF SMD's surface tensions and any core potentials' integrals.", "charges_and_bond_orders": "Charges, Wiberg's bond orders (both in intrinsic atomic orbitals) and frontier levels are ωB97M-V's in SMD. Atoms are numbered by their lines in that point's own structure, and angles are in degrees.", "free_energies": "A free energy adds to each method's energy the zero-point and thermal terms of a rigid rotor and harmonic oscillator, with Grimme's free-rotor entropy for soft modes, at 1 mol/L. Each state is the lowest arrangement that was found for it, with no symmetry number or entropy of conformers, so values are for one bond. Changes of conformer and of hydrogen bonds, the moves of protons away from an intermediate's centre or within the reactants' and products' complexes, and a metal's uptake of water are all taken to be fast.", "barriers_and_rates": "The barrier is the largest rise in free energy along the path, from the separate reactants, their complex, or any intermediate that is reached before that rise's top. B3LYP-D4, with estimated thermal terms, judges which minima off the path are so reached. But where such a minimum seemed deep enough to raise the barrier, and its way in lay within about 30 kJ/mol of that top, ωB97M-V at 25 °C settles it for all methods. Every method's barrier is along the path that is lowest by ωB97M-V, which needn't be its own lowest. Rates are Eyring's, with no tunnelling or recrossing. The continuum is that of pure water at 25 °C at every temperature, which is a rough stand-in for a hot or concentrated bath, and its own entropy is counted in the energy. Bringing molecules together costs a gas's entropy here, so a barrier from the separate reactants probably grows too fast with temperature, by roughly 15 kJ/mol in 100 K, and these rates give no reliable activation energy."}, "known_errors": "These calculations missed their check against measurements, in every method. On 31 measured rates of molecules in water, ωB97M-V's barriers are 13 kJ/mol (17%) off on average, which is over a hundredfold in rate. It orders 49 of 53 clearly different pairs of molecules' rates rightly, but its differences are about as far off as the measured ones are large. Against 19 etch rates of Si, Ge and their compounds, each taken as one site's barrier, it's 27 kJ/mol (30%) off, and orders only 16 of 21 clear pairs rightly, so it doesn't predict selectivities. Its 22 activation energies are 30 kJ/mol (51%) too low on average. No molecule tested an oxidation, fluoride's attack on Si, or any bond of Si or Ge but Si–O, and nothing tested HfO₂, ZrO₂, a low-k film or any III–V compound but AlN. For bonds of Ge, ωB97M-V rightly makes SiGe slower than Si in TMAH, but with a barrier 40 kJ/mol (46%) too high. That of Ge in H₂O₂ is 57 (83%) too high, which wrongly makes it slower than Si there, though it really etches far faster. In our oxidations by peroxides, ωB97M-V is on average 14 kJ/mol (about 12% of the barrier) above CCSD(T) at 100 highest saddles whose O–O is over 1.7 Å, by up to 49, but on average level with it at 292 shorter ones. So a barrier with a long O–O is probably too high, and its choice between two mechanisms with unlike O–O lengths is unreliable. The products' complex is the lowest oxidised form that was found, which may lie further steps beyond the last saddle. In our own tests, three new searches in place of the one, with an earlier and less thorough way of following them up, moved 102 barriers by 4 kJ/mol (6%) on average, 13 of them by over 10, and by at most 26. Converging and vibrating the structures again in a triple-zeta basis on every atom moved 21 smaller cases' barriers by 1.2 kJ/mol (1.4%) on average, and by at most 4. The forces leave out the grid's response. Adding it, on a finer grid, moved 34 structures' free energies by 0.3 kJ/mol on average (0.4% of a typical barrier), and by at most 3.", "separate_reactants": {"about": "The zero of every level is the cluster alone at 1 mol/L, and the etchant together with its waters at 1 mol/L, each in the continuum. That leaves out the coming together of NH₃ and H₂O₂ from a dilute bath, whose free energy is +3 kJ/mol by ωB97M-V at 1 mol/L, from three waters round each.", "cluster": {"centre": "Si2", "centre's_charge": -0.01, "centre's_neighbours": [{"atoms": "Si2–Ge5", "group": "GeH₃, which leaves", "length_ang": 2.39, "bond_order": 0.99, "charge": 0.26}, {"atoms": "Si2–Ge1", "group": "GeH₃", "length_ang": 2.391, "bond_order": 0.99, "charge": 0.26, "angle_from_the_leaving_atom": 110}, {"atoms": "Si2–Ge3", "group": "GeH₃", "length_ang": 2.39, "bond_order": 0.99, "charge": 0.26, "angle_from_the_leaving_atom": 110}, {"atoms": "Si2–Ge4", "group": "GeH₃", "length_ang": 2.39, "bond_order": 0.99, "charge": 0.26, "angle_from_the_leaving_atom": 109}], "highest_filled_eV": -9.429, "lowest_empty_eV": 1.187}, "etchant_with_its_waters": {"molecules": "H₂O₂ + NH₃ + 3 H₂O", "highest_filled_eV": -10.094}}, "mechanism": "oxidation in several steps", "lowest_path_found": [{"point": "the reactants' complex", "molecules": "Ge₄SiH₁₂ + H₂O₂ + NH₃ + 3 H₂O", "free_energy_at_25_C_kJ_per_mol": {"ωB97M-V": 26.9, "PBE0-D3(BJ)": 26.4, "r²SCAN-D4": 28.9, "LC-ωPBE-D3(BJ)": 25.5, "ωB97M-V in C-PCM": 47.7}, "energy_without_thermal_terms_by_ωB97M-V_kJ_per_mol": -33.7, "centre": "Si2", "centre's_charge": -0.02, "centre's_neighbours": [{"atoms": "Si2–Ge5", "group": "GeH₃, which leaves", "length_ang": 2.39, "bond_order": 0.99, "charge": 0.25}, {"atoms": "Si2–Ge1", "group": "GeH₃", "length_ang": 2.392, "bond_order": 0.99, "charge": 0.26, "angle_from_the_leaving_atom": 109}, {"atoms": "Si2–Ge3", "group": "GeH₃", "length_ang": 2.395, "bond_order": 0.99, "charge": 0.25, "angle_from_the_leaving_atom": 110}, {"atoms": "Si2–Ge4", "group": "GeH₃", "length_ang": 2.39, "bond_order": 0.99, "charge": 0.25, "angle_from_the_leaving_atom": 110}]}, {"point": "saddle 1", "what": "Between the two ends of its descents, Si2–O7 forms.", "unstable_mode_per_cm": "73i", "that_mode_mostly_changes": ["Si2–O7"], "free_energy_at_25_C_kJ_per_mol": {"ωB97M-V": 65.1, "PBE0-D3(BJ)": 69.6, "r²SCAN-D4": 62.0, "LC-ωPBE-D3(BJ)": 72.9, "ωB97M-V in C-PCM": 69.5}, "energy_without_thermal_terms_by_ωB97M-V_kJ_per_mol": 0.7, "centre": "Si2", "centre's_charge": 0.18, "centre's_neighbours": [{"atoms": "Si2–Ge5", "group": "GeH₃, which leaves", "length_ang": 2.394, "bond_order": 0.96, "charge": 0.24}, {"atoms": "Si2–Ge1", "group": "GeH₃", "length_ang": 2.397, "bond_order": 0.96, "charge": 0.23, "angle_from_the_leaving_atom": 119}, {"atoms": "Si2–Ge3", "group": "GeH₃", "length_ang": 2.479, "bond_order": 0.84, "charge": 0.08, "angle_from_the_leaving_atom": 96}, {"atoms": "Si2–Ge4", "group": "GeH₃", "length_ang": 2.391, "bond_order": 0.97, "charge": 0.24, "angle_from_the_leaving_atom": 121}, {"atoms": "Si2–O7", "group": "O(O)", "length_ang": 2.238, "bond_order": 0.19, "charge": -0.53, "hydrogen_bonds_accepted": 2, "angle_from_the_leaving_atom": 85}]}, {"point": "intermediate 1", "what": "an adduct", "molecules": "Ge₄SiH₁₃O₂⁻ + NH₄⁺ + 3 H₂O", "free_energy_at_25_C_kJ_per_mol": {"ωB97M-V": 59.0, "PBE0-D3(BJ)": 63.6, "r²SCAN-D4": 54.1, "LC-ωPBE-D3(BJ)": 71.2, "ωB97M-V in C-PCM": 58.7}, "energy_without_thermal_terms_by_ωB97M-V_kJ_per_mol": -8.2, "centre": "Si2", "centre's_charge": 0.34, "centre's_neighbours": [{"atoms": "Si2–Ge5", "group": "GeH₃, which leaves", "length_ang": 2.409, "bond_order": 0.92, "charge": 0.2}, {"atoms": "Si2–Ge1", "group": "GeH₃", "length_ang": 2.401, "bond_order": 0.94, "charge": 0.21, "angle_from_the_leaving_atom": 122}, {"atoms": "Si2–Ge3", "group": "GeH₃", "length_ang": 2.578, "bond_order": 0.7, "charge": -0.02, "angle_from_the_leaving_atom": 90}, {"atoms": "Si2–Ge4", "group": "GeH₃", "length_ang": 2.397, "bond_order": 0.95, "charge": 0.2, "angle_from_the_leaving_atom": 118}, {"atoms": "Si2–O7", "group": "O(O)", "length_ang": 1.923, "bond_order": 0.35, "charge": -0.53, "hydrogen_bonds_accepted": 2, "angle_from_the_leaving_atom": 86}]}, {"point": "saddle 2", "what": "Between the two ends of its descents, Ge5–O7 forms, Si2–Ge5 breaks and O6–O7 breaks.", "unstable_mode_per_cm": "479i", "that_mode_mostly_changes": ["O6–O7", "Ge5–O7"], "free_energy_at_25_C_kJ_per_mol": {"ωB97M-V": 99.3, "PBE0-D3(BJ)": 89.8, "r²SCAN-D4": 60.3, "LC-ωPBE-D3(BJ)": 125.6, "ωB97M-V in C-PCM": 99.7}, "energy_without_thermal_terms_by_ωB97M-V_kJ_per_mol": 40.1, "centre": "Si2", "centre's_charge": 0.39, "centre's_neighbours": [{"atoms": "Si2–Ge5", "group": "GeH₃, which leaves", "length_ang": 2.507, "bond_order": 0.72, "charge": 0.22}, {"atoms": "Si2–Ge1", "group": "GeH₃", "length_ang": 2.407, "bond_order": 0.93, "charge": 0.19, "angle_from_the_leaving_atom": 126}, {"atoms": "Si2–Ge3", "group": "GeH₃", "length_ang": 2.504, "bond_order": 0.78, "charge": 0.07, "angle_from_the_leaving_atom": 89}, {"atoms": "Si2–Ge4", "group": "GeH₃", "length_ang": 2.403, "bond_order": 0.94, "charge": 0.19, "angle_from_the_leaving_atom": 121}, {"atoms": "Si2–O7", "group": "O(O)", "length_ang": 1.819, "bond_order": 0.46, "charge": -0.57, "hydrogen_bonds_accepted": 1, "angle_from_the_leaving_atom": 70}], "other_changing_bonds": [{"atoms": "Ge5–O7", "length_ang": 2.546, "bond_order": 0.17}, {"atoms": "O6–O7", "length_ang": 1.645, "bond_order": 0.78}]}, {"point": "the products' complex", "molecules": "Ge₃SiH₉O⁻ + GeH₄O + NH₄⁺ + 3 H₂O", "free_energy_at_25_C_kJ_per_mol": {"ωB97M-V": -370.4, "PBE0-D3(BJ)": -359.6, "r²SCAN-D4": -371.5, "LC-ωPBE-D3(BJ)": -367.5, "ωB97M-V in C-PCM": -363.6}, "energy_without_thermal_terms_by_ωB97M-V_kJ_per_mol": -436.3, "centre": "Si2", "centre's_charge": 0.68, "centre's_neighbours": [{"atoms": "Si2–Ge5", "group": "GeH₃(O), which leaves", "length_ang": 4.377, "bond_order": 0, "charge": 0.81}, {"atoms": "Si2–Ge1", "group": "GeH₃", "length_ang": 2.406, "bond_order": 0.92, "charge": 0.15}, {"atoms": "Si2–Ge3", "group": "GeH₃", "length_ang": 2.404, "bond_order": 0.92, "charge": 0.16}, {"atoms": "Si2–Ge4", "group": "GeH₃", "length_ang": 2.403, "bond_order": 0.92, "charge": 0.16}, {"atoms": "Si2–O7", "group": "O", "length_ang": 1.621, "bond_order": 0.88, "charge": -1.01, "hydrogen_bonds_accepted": 3}]}], "barrier": {"at_25_C_kJ_per_mol": {"ωB97M-V": 99.3, "PBE0-D3(BJ)": 89.8, "r²SCAN-D4": 62.0, "LC-ωPBE-D3(BJ)": 125.6, "ωB97M-V in C-PCM": 99.7}, "range_over_the_methods_kJ_per_mol": 63.6, "that_range_as_percent_of_ωB97M-V's_barrier": 64, "by_ωB97M-V_it_runs": "from the separate reactants to saddle 2", "its_parts_by_ωB97M-V_kJ_per_mol": {"energy_in_a_vacuum": 43.2, "the_continuum": -3.1, "zero_point_energy": 1.9, "thermal_enthalpy": 1.5, "minus_T_times_entropy": 55.8}, "the_same_rise_by_the_structures'_B3LYP-D4_kJ_per_mol": 94.1, "the_same_rise_in_repeats_kJ_per_mol": {"ωB97M-V/def2-QZVPPD": 101.7, "ωB97M-V by Psi4": 98.9}}, "rates": [{"celsius": 25, "barrier_by_ωB97M-V_kJ_per_mol": 99.3, "log10_of_the_rate_per_second_with_1_mol_per_L_of_etchant_with_its_parts_together": {"ωB97M-V": -4.6, "PBE0-D3(BJ)": -2.9, "r²SCAN-D4": 1.9, "LC-ωPBE-D3(BJ)": -9.2, "ωB97M-V in C-PCM": -4.7}}, {"celsius": 80, "barrier_by_ωB97M-V_kJ_per_mol": 109.5, "log10_of_the_rate_per_second_with_1_mol_per_L_of_etchant_with_its_parts_together": {"ωB97M-V": -3.3, "PBE0-D3(BJ)": -1.9, "r²SCAN-D4": 2.1, "LC-ωPBE-D3(BJ)": -7.2, "ωB97M-V in C-PCM": -3.4}}], "net_reaction": {"about": "That bond's reaction with the neutral reagent, between separate molecules in the continuum with no explicit water, each at 1 mol/L but for water, which is pure. The path's own products may differ from these, as by taking up water. Against eight measured equilibria, ωB97M-V's net reactions are 28 kJ/mol (109%) too favourable for the four in which HF replaces a borate's OH, and 6 (47%) off on average for the rest.", "smiles": "OO + [GeH3][Si]([GeH3])([GeH3])[GeH3] >> O + [GeH3][O][Si]([GeH3])([GeH3])[GeH3]", "free_energy_at_25_C_kJ_per_mol": {"ωB97M-V": -399.2, "PBE0-D3(BJ)": -377.5, "r²SCAN-D4": -389.2, "LC-ωPBE-D3(BJ)": -392.1, "CCSD(T)": -405.2, "ωB97M-V in C-PCM": -396.7}, "energy_without_thermal_terms_by_ωB97M-V_kJ_per_mol": -411.0}, "starts_in_the_search": 8859, "series": ["Si–GeH₃, with H or GeH₃ on the centre, in which what changes is the number of GeH₃ groups on the centre", "Si–GeH₃, with OH or GeH₃ on the centre, in which what changes is the number of GeH₃ groups on the centre", "Si–GeH₃, with F or GeH₃ on the centre, in which what changes is the number of GeH₃ groups on the centre", "Si–GeH₃, with GeH₃ or OSiH₃ on the centre, in which what changes is the number of OSiH₃ groups on the centre", "Si(GeH₃)₃–GeH₃ with each etchant"], "structures_ang": {"the separate cluster": ["Ge 1.841 -1.456 0.457", "Si -0.002 -0.003 0.002", "Ge -2.052 -1.191 0.312", "Ge 0.139 0.776 -2.253", "Ge 0.071 1.870 1.486", "H 1.792 -1.970 1.913", "H 1.818 -2.680 -0.484", "H 3.182 -0.719 0.255", "H -2.167 -1.719 1.758", "H -2.137 -2.396 -0.649", "H -3.263 -0.273 0.038", "H 0.094 -0.407 -3.244", "H -1.035 1.722 -2.582", "H 1.457 1.546 -2.484", "H 1.375 2.672 1.290", "H -1.120 2.818 1.228", "H 0.008 1.409 2.958"], "the reactants' complex": ["Ge -1.993 -3.675 -1.259", "Si -1.232 -1.682 -0.177", "Ge -1.315 -2.032 2.190", "Ge 1.004 -1.247 -0.903", "Ge -2.674 0.123 -0.789", "O 2.000 3.505 -0.209", "O 0.620 3.085 -0.206", "N 0.331 2.073 -2.637", "O 3.484 1.536 0.918", "O 1.923 0.031 2.594", "O -0.133 1.707 2.036", "H -1.964 -3.515 -2.794", "H -1.099 -4.880 -0.889", "H -3.440 -4.010 -0.838", "H -0.021 -2.713 2.685", "H -2.505 -2.949 2.551", "H -1.490 -0.709 2.964", "H 1.979 -2.261 -0.266", "H 1.097 -1.391 -2.438", "H 1.463 0.170 -0.528", "H -2.313 1.412 -0.021", "H -2.562 0.423 -2.300", "H -4.146 -0.224 -0.478", "H 2.483 2.743 0.217", "H 0.499 2.672 -1.148", "H 1.142 1.513 -2.911", "H -0.485 1.460 -2.703", "H 0.216 2.798 -3.349", "H 4.155 1.955 1.477", "H 2.972 0.946 1.529", "H 1.106 0.561 2.407", "H 1.731 -0.857 2.255", "H -0.962 1.255 1.815", "H 0.131 2.176 1.206"], "saddle 1": ["Ge 1.355 -0.191 -2.033", "Si 1.667 0.548 0.225", "Ge 4.083 1.044 -0.029", "Ge 1.028 2.795 0.738", "Ge 1.909 -1.087 1.956", "O -1.071 0.200 1.704", "O -0.519 0.088 0.363", "N -1.344 -2.368 -0.325", "O -3.704 -0.839 1.557", "O -2.254 1.276 -1.251", "O -3.700 -1.026 -1.286", "H 2.245 -1.429 -2.298", "H 1.829 0.915 -3.006", "H -0.086 -0.573 -2.436", "H 4.928 -0.126 -0.618", "H 4.412 2.257 -0.951", "H 4.791 1.386 1.317", "H -0.367 2.931 1.401", "H 2.040 3.482 1.684", "H 0.984 3.633 -0.561", "H 1.861 -0.451 3.365", "H 0.832 -2.194 1.909", "H 3.287 -1.786 1.843", "H -1.129 1.165 1.837", "H -1.563 0.870 -0.646", "H -1.523 -2.960 0.492", "H -0.940 -1.423 -0.020", "H -0.693 -2.848 -0.953", "H -3.842 -0.931 0.592", "H -2.799 -0.467 1.631", "H -2.235 -2.175 -0.816", "H -1.779 1.474 -2.071", "H -4.448 -1.042 -1.901", "H -3.252 -0.149 -1.411"], "intermediate 1": ["Ge 2.251 -1.932 0.095", "Si 1.293 0.209 0.606", "Ge 3.082 0.546 2.432", "Ge 2.075 2.173 -0.525", "Ge -0.428 0.463 2.273", "O 0.310 -0.251 -2.005", "O -0.152 -0.040 -0.637", "N -1.976 1.961 -1.058", "O -4.190 0.244 -0.634", "O -2.265 -1.711 -0.340", "O -0.893 -2.680 -2.547", "H 2.617 -2.680 1.403", "H 1.360 -2.896 -0.725", "H 3.581 -1.778 -0.685", "H 2.930 -0.357 3.704", "H 4.561 0.252 1.999", "H 3.199 1.979 3.057", "H 3.557 2.034 -0.953", "H 2.021 3.394 0.427", "H 1.276 2.570 -1.792", "H -0.111 1.693 3.158", "H -0.442 -0.762 3.218", "H -1.877 0.644 1.757", "H -0.060 -1.146 -2.219", "H -1.208 1.256 -0.885", "H -1.914 2.718 -0.370", "H -2.890 1.462 -0.957", "H -1.892 2.354 -2.000", "H -4.742 0.034 -1.402", "H -3.591 -0.536 -0.524", "H -2.249 -2.166 0.516", "H -1.476 -1.107 -0.335", "H -0.272 -3.377 -2.285", "H -1.485 -2.569 -1.769"], "saddle 2": ["Ge -0.053 -2.068 -1.667", "Si -1.414 -0.862 -0.092", "Ge -2.898 -2.814 0.413", "Ge -3.147 0.406 -1.171", "Ge -0.978 -0.635 2.366", "O 0.254 1.476 -1.022", "O -0.274 0.523 0.210", "N 2.483 -0.055 0.605", "O 2.563 0.579 -2.222", "O 3.288 2.334 1.888", "O 1.276 3.519 0.475", "H 1.292 -2.501 -1.031", "H 0.310 -1.254 -2.934", "H -0.742 -3.363 -2.164", "H -3.950 -2.582 1.541", "H -3.738 -3.287 -0.814", "H -2.123 -4.087 0.869", "H -2.643 1.748 -1.775", "H -4.283 0.777 -0.188", "H -3.800 -0.379 -2.332", "H -1.055 -2.071 2.952", "H 0.308 -0.001 2.946", "H -2.180 0.147 2.952", "H -0.595 1.761 -1.406", "H 2.897 0.742 1.137", "H 2.755 -0.951 1.019", "H 2.788 -0.004 -0.385", "H 1.445 0.045 0.605", "H 1.667 0.888 -1.955", "H 2.393 -0.195 -2.780", "H 2.588 2.840 1.401", "H 4.129 2.703 1.579", "H 0.560 3.829 1.050", "H 0.875 2.794 -0.068"], "the products' complex": ["Ge -0.264 -3.026 -0.953", "Si 0.782 -1.531 0.614", "Ge 0.407 -2.424 2.815", "Ge 3.150 -1.582 0.207", "Ge 0.751 0.934 -3.002", "O 0.947 1.667 -1.349", "O 0.166 -0.037 0.481", "N -2.286 0.435 -0.464", "O -0.565 3.860 -0.915", "O -0.510 1.446 2.563", "O -2.316 2.893 0.999", "H 0.240 -4.482 -0.814", "H -1.801 -3.062 -0.760", "H -0.015 -2.598 -2.420", "H 0.909 -3.881 2.955", "H 1.121 -1.592 3.909", "H -1.099 -2.428 3.175", "H 3.732 -3.002 0.401", "H 3.917 -0.644 1.171", "H 3.511 -1.137 -1.230", "H 1.696 -0.273 -3.111", "H -0.718 0.507 -3.180", "H 1.139 2.066 -3.964", "H -1.314 0.150 -0.112", "H 0.688 1.009 -0.631", "H -2.515 1.345 -0.010", "H -2.269 0.546 -1.482", "H -2.984 -0.271 -0.214", "H 0.025 3.074 -1.078", "H 0.029 4.570 -0.630", "H -0.224 0.848 1.809", "H -0.911 0.852 3.215", "H -1.720 2.447 1.646", "H -1.699 3.320 0.358"]}, "run_times": ["search by a learned potential (OrbMol-v2) plus a model of solvation (34 atoms): 1,073 s on 32 vCPUs (AMD EPYC).", "convergence of saddles, with the descents to their ends, by B3LYP-D4 in C-PCM water, in PySCF, 2 runs (34 atoms): 1,414 to 1,872 s each on 16 vCPUs (AMD EPYC, Intel Xeon).", "relaxation of the lowest candidates by B3LYP-D4 in C-PCM water, in PySCF, 3 runs (34 atoms): 886 to 1,443 s each on 16 vCPUs (AMD EPYC).", "vibrations by B3LYP-D4 in C-PCM water, in PySCF, 5 runs (34 atoms): 1,544 to 1,810 s each on 32 vCPUs (AMD EPYC).", "search by a learned potential (OrbMol-v2) plus a model of solvation, 3 runs (17 to 18 atoms): 27 to 508 s each on 16 vCPUs (AMD EPYC, Intel Xeon).", "relaxation of the lowest candidates by B3LYP-D4 in C-PCM water, in PySCF, 2 runs (17 to 18 atoms): 55 to 540 s each on 8 vCPUs (AMD EPYC, Intel Xeon).", "vibrations by B3LYP-D4 in C-PCM water, in PySCF, 3 runs (17 to 18 atoms): 131 to 345 s each on 16 vCPUs (AMD EPYC, Intel Xeon).", "relaxation of the lowest candidates by B3LYP-D4 in C-PCM water, in PySCF, 3 runs (3 to 17 atoms): 17 to 174 s each on 4 vCPUs (AMD EPYC).", "search by a learned potential (OrbMol-v2) plus a model of solvation, 2 runs (3 to 4 atoms): 10 to 60 s each on 4 vCPUs (AMD EPYC).", "vibrations by B3LYP-D4 in C-PCM water, in PySCF, 2 runs (3 to 4 atoms): 7 to 13 s each on 4 vCPUs (AMD EPYC).", "def2-TZVPD single points in PySCF, in four functionals in SMD water, and in ωB97M-V also in C-PCM and a vacuum, 5 runs (34 atoms): 1,118 to 1,714 s each on 8 vCPUs (AMD EPYC, Intel Xeon).", "ωB97M-V/def2-QZVPPD single point in SMD water, in PySCF, 5 runs (34 atoms): 427 to 950 s each on 32 vCPUs (AMD EPYC).", "def2-TZVPD single points in PySCF, in four functionals in SMD water, and in ωB97M-V also in C-PCM and a vacuum, 5 runs (3 to 18 atoms): 18 to 467 s each on 4 vCPUs (AMD EPYC).", "ωB97M-V/def2-QZVPPD single point in SMD water, in PySCF (17 atoms): 275 s on 8 vCPUs (AMD EPYC).", "ωB97M-V/def2-QZVPPD single point in SMD water, in PySCF (17 atoms): 157 s on 4 vCPUs (AMD EPYC)."]}